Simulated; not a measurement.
{"formula": "Ca2Cu4Ga3", "space_group": "Cmce", "property": "relaxed structure and formation energy", "method": {"name": "r²SCAN", "program": "dft", "known_error": "On alloys and other crystals with few anions or none in our tests, it missed measured formation enthalpies by 0.05 eV per atom and volumes by 1.5% on average. Its competing phases and elements may have used any of our builds. Put on one zero, their energies agreed within 0.13 meV per atom in nine of ten, but about one magnetic run in fifty ended in another state."}, "notes": ["A learned potential took the relaxation's first steps, and DFT finished it. No distortion of lower symmetry was looked for, except any that an order of spins or orbitals brings, so the crystal may be unstable against one.", "The hull is built from a list of measured and predicted phases of these elements, in the same method. Most of those were relaxed by a learned potential and then loosely by DFT, which in a few left the potential's cell as it was.", "In our tests the cohesive energies of 22 transition metals missed by 0.4 eV per atom on average, and a compound carries its elements' errors in proportion.", "The states at the Fermi level are averaged over about 0.1 eV.", "A label such as Cu1 counts that element's sites, in the structure's order.", "The formation energy is relative to fcc Ca, fcc Cu and α-Ga.", "Our list of phases has no other structure of this formula, so none was compared."], "values": {"formation_energy_eV_per_atom": -0.264, "energy_above_hull_meV_per_atom": 77, "cohesive_energy_eV_per_atom": 3.4, "band_gap_eV": 0.0, "states_at_fermi_level_per_eV_per_atom": 0.36, "unenhanced_sommerfeld_coefficient_mJ_per_K2_per_mol_of_atoms": 0.85, "density_g_per_cm3": 5.93, "volume_Å3_per_atom": 16.91, "magnetic_order": "none", "dimensions_of_bonding": 3, "is_polar": false, "nearest_neighbours_Å": {"Cu–Ga": 2.5, "Ca–Cu": 2.87}, "neighbours": {"Ca": "7 Cu at 2.87 to 3.23 Å, 5 Ga (2 at 3.02, 1 at 3.24 and 2 at 3.28 Å) and 3 Ca (1 at 3.44 and 2 at 3.51 Å)", "Cu1": "3 Ga (2 at 2.53 and 1 at 2.54 Å), 4 Cu (2 at 2.66 and 2 at 2.79 Å) and 4 Ca (2 at 2.87 and 2 at 3.23 Å)", "Cu2": "5 Ga (2 at 2.50, 1 at 2.58 and 2 at 2.69 Å), 2 Cu at 2.66 Å and 3 Ca (1 at 3.02 and 2 at 3.05 Å)", "Ga1": "6 Cu (4 at 2.53 and 2 at 2.58 Å) and 6 Ca (2 at 3.24 and 4 at 3.28 Å) [icosahedron]", "Ga2": "5 Cu (2 at 2.50, 1 at 2.54 and 2 at 2.69 Å), 2 Ga at 2.79 Å and 2 Ca at 3.02 Å"}, "lowest_mixture_of_other_formulas": [{"formula": "CaCu4Ga", "space_group": "Cmmm", "share_of_atoms": 0.667, "formation_energy_eV_per_atom": -0.212, "structure_is_by_analogy": true}, {"formula": "CaGa2", "space_group": "P6_3/mmc", "share_of_atoms": 0.333, "formation_energy_eV_per_atom": -0.601, "structure_is_from": "the Materials Project"}], "energy_above_that_mixture_meV_per_atom": 77}, "structure": {"cell": {"a": 5.579, "b": 15.412, "c": 7.081}, "sites": [["Ca", "8f", 0, 0.102, 0.4007], ["Cu", "8e", 0.25, 0.4259, 0.25], ["Cu", "8f", 0, 0.1675, -0.002], ["Ga", "4a", 0, 0, 0], ["Ga", "8e", 0.25, 0.2614, 0.25]], "relaxed_in": "r²SCAN", "before_relaxation": {"source": "a calculated one from the Alexandria database", "space_group": "Cmce", "cell": {"a": 5.594, "b": 15.517, "c": 7.251}, "sites": [["Ca", "8f", 0, 0.1015, 0.3996], ["Cu", "8e", 0.25, 0.4269, 0.25], ["Cu", "8f", 0, 0.1685, 0.0019], ["Ga", "4a", 0, 0, 0], ["Ga", "8e", 0.25, 0.2622, 0.25]]}}, "notes_on_the_results": {"notes": ["No lower state came from starting with parallel spins."]}, "run_times": {"relaxation_and_ground_state": ["The learned potential PET-MAD, first guess at the structure, which DFT may not use (18 atoms): 9 s on 4 vCPUs (Intel Xeon).", "r²SCAN single point, 2 runs (18 atoms): 20 s (36 k-points, spin-polarised) and 30 s (120 k-points, light settings) on 4 vCPUs (Intel Xeon).", "r²SCAN single point, 3 runs (18 atoms): from 6 s (120 k-points, spin-polarised, light settings) to 30 s (320 k-points) on 16 vCPUs, summing to 59 s.", "r²SCAN relaxation, 2 runs (18 atoms, 5 steps): 18 s (320 k-points) and 20 s (144 k-points) on 16 vCPUs.", "r²SCAN single point with band energies (18 atoms, 160 k-points, bands at 152 k-points): 49 s on 16 vCPUs (Intel Xeon).", "Together these used 43 vCPU-minutes."]}}